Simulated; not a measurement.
{"material": "Ni₂Si on InAlP₂(110)", "family": "semiconductors under one contact", "design": {"semiconductor": "InAlP2", "face": "(110)", "contact": "Ni2Si"}, "name": "Ni₂Si on InAlP₂(110)", "semiconductor": "InAlP2", "semiconductor_face": "(110)", "contact": "Ni2Si", "contact_structure": "Co₂Si type", "contact_space_group": "Pnma", "spin": "none, so any magnetic order is left out", "terminating_element": null, "segregated_element": null, "method": "Periodic cells of alternating semiconductor and contact, each with two interfaces and its own orientation of the contact, which takes the strain. The learned potential PET-MAD chose each cell's endings and arrangement. Our DFT code then relaxed all but the semiconductor's middle in r²SCAN (PAW, 480 eV). A barrier joins r²SCAN's Fermi level to the bulk's HSE06 band edges through the electrostatic potential in that middle, with spin–orbit coupling in the valence edge. It and the interface energy are means of the cell's two interfaces. The interface energy is against the bulk semiconductor and the strained contact, whose strain energy is the learned potential's, at the chemical potentials given, which are in the middle of any range that is left free, and against the pure element for any added atoms. That with no reservoir has each cell at the potentials that favour it least, of those that the two crystals allow with the difference between the two mixed elements held as given. A relaxation has settled once its forces are under 0.12 eV/Å and the next step promises under 0.03 eV, or once they are under 0.35 eV/Å and two steps have gained under 0.03 eV.", "check_against_measurements": {"summary": "The calculated electron barriers were compared with 84 published values, for cleanly laid metals and a few silicides on 16 semiconductors, and their difference between two semiconductors under one contact was 0.42 eV off (root mean square), or 0.38 eV without two partly finished cases. Diamond, SiC, GaN and ZnO were then set aside, as their barriers had been 0.6 to 1.2 eV off in separate checks of changing the contact, and on the other eleven it was 0.30 eV off, against 0.58 eV for predicting none, with barriers that were 0.16 eV too low on average, and nearly 0.4 eV on ZnS, ZnTe and CdTe. The difference between two contacts on one III–V crystal was worse than predicting none, and so was that between two nitrides or other such compounds on Si or Ge. On Ge, counting a later comparison, six of the seven contacts that were calculated under 0.35 eV measure 0.49 to 0.60. The ordered alloys, InAs, GaSb, AlSb, AlP, BP, BAs, BeTe, CdSe, the polar faces of CdS, compound contacts on any of these but Si and Ge, hole barriers, interface energies and the effect of changing the face are unchecked.", "properties": {"electron barrier": {"bar": "missed, with an error in a change of 0.42 eV, against a bar of 0.40 and 1.50 for predicting no change, once two partly finished cases are counted", "least_change_taken_as_resolved": "0.45 eV"}}, "failed": {"a barrier's change between two contacts on one III–V crystal": "an error in a change of 0.22 eV, against a bar of 0.40 and 0.17 for predicting no change", "a barrier's change between two nitrides or other such compounds on Si or Ge": "an error in a change of 0.36 eV, against a bar of 0.40 and 0.26 for predicting no change"}}, "notes": ["every interface is clean and at 0 K; the search lets the outer 3 to 4 Å of each crystal mix, which for a reactive metal can take up most or all of the contact, as that may be only 11 Å thick", "the search is short and can miss the lowest arrangement, and the barriers have no image lowering or band bending", "the k-mesh is shifted to leave out the zone's centre, so states at a band's very edge aren't sampled; a negative barrier means that the Fermi level lies in the band, and its size is rough", "VASP supplied the band edges' small steps from the k-mesh to the true extrema, and the spin–orbit shift", "the two mixed elements' chemical potentials differ as the energies of formation of InP and AlP do, or as nearly as the contact allows", "InAlP₂ is an ordered crystal, which stands for the alloy with equal parts"], "electron_barrier_eV": 1.08, "hole_barrier_eV": 1.15, "hse06_band_gap_eV": 2.23, "interface_energy_J_per_m2": 1.34, "interface_energy_with_no_reservoir_J_per_m2": 1.64, "values_are": "means over the cells", "cells_without_a_result": 0, "barrier_standard_error_eV": 0.1, "barrier_standard_error_is": "from the 0.14 eV by which such a contact's cells usually scatter", "chemical_potentials_against_the_elements_eV": {"In": -0.36, "Al": -1.1, "P": -0.36, "Ni": -0.4, "Si": -0.79}, "cells": [{"contact_face": "(010)", "contact_strains_percent": [-0.2, -0.7], "area_angstrom2": 68.5, "formula": "Al21In20Ni57P42Si26", "electron_barrier_eV": 1.1, "hole_barrier_eV": 1.13, "interface_energy_J_per_m2": 1.38, "rough_electron_barriers_at_the_semiconductors_upper_and_lower_faces_from_the_field_in_its_middle_eV": [0.93, 1.27], "k_mesh": [4, 4, 1], "largest_force_eV_per_angstrom": 0.063, "relaxation_settled": true, "thickest_mixed_layer_angstrom": 0.7, "contact_atoms": 83, "contact_atoms_over_3.6_angstrom_from_the_semiconductors": 53, "structure_from_the_learned_potential": {"lattice_angstrom": [[4.012, 5.692, 0.0], [-8.024, 5.692, 0.0], [2.183, -3.164, 40.698]], "species": ["Ni", "Ni", "Ni", "Ni", "Ni", "Ni", "Si", "Si", "Si", "Si", "Ni", "Ni", "Ni", "Ni", "Si", "Ni", "Ni", "Ni", "Ni", "Si", "Si", "Ni", "Ni", "In", "P", "P", "Ni", "In", "P", "P", "P", "Al", "Al", "Al", "P", "In", "In", "In", "P", "P", "P", "Al", "P", "Al", "P", "Al", "P", "In", "In", "In", "P", "P", "P", "Al", "P", "Al", "P", "Al", "P", "In", "In", "In", "P", "P", "P", "Al", "P", "Al", "P", "Al", "P", "In", "In", "In", "P", "P", "P", "Al", "P", "Al", "P", "Al", "P", "P", "P", "P", "In", "In", "In", "Al", "Al", "Al", "P", "P", "P", "P", "P", "In", "P", "In", "In", "Al", "P", "Al", "Al", "P", "P", "Ni", "Ni", "Si", "Ni", "Ni", "Ni", "Ni", "Si", "Si", "Ni", "Ni", "Si", "Ni", "Si", "Si", "Ni", "Ni", "Si", "Ni", "Ni", "Ni", "Ni", "Ni", "Si", "Si", "Si", "Si", "Ni", "Ni", "Ni", "Ni", "Ni", "Ni", "Ni", "Ni", "Ni", "Ni", "Si", "Si", "Si", "Si", "Ni", "Ni", "Ni", "Ni", "Ni", "Ni", "Si", "Si", "Si", "Si", "Ni", "Ni", "Ni", "Ni", "Ni", "Ni", "Ni", "Ni"], "cartesian_positions_angstrom": [[-5.351, 5.142, -15.715], [-0.026, 7.54, -15.759], [1.863, 5.837, -15.594], [-3.931, 10.371, -15.652], [1.988, 3.217, -15.476], [-1.959, 5.962, -15.553], [-0.211, 4.415, -15.436], [-4.264, 7.244, -15.549], [0.256, 1.387, -15.498], [-3.354, 4.145, -15.532], [-2.27, 8.53, -15.522], [-1.669, 2.6, -15.291], [-6.063, 6.812, -14.144], [0.018, 6.137, -13.825], [1.846, 4.613, -13.662], [-3.881, 5.766, -13.764], [-4.028, 8.618, -13.707], [0.224, 2.884, -13.602], [-0.274, 8.777, -13.709], [-6.254, 4.6, -13.684], [-2.028, 7.158, -13.562], [3.732, 5.794, -13.479], [-1.914, 4.444, -13.374], [-2.075, 1.909, -12.631], [-0.076, 4.627, -12.174], [-3.892, 4.4, -12.011], [-2.024, 8.814, -11.959], [-5.868, 7.955, -11.95], [-3.953, 9.967, -11.834], [-1.999, 7.187, -10.293], [2.001, 6.99, -10.115], [-0.058, 5.783, -10.048], [-3.866, 5.686, -9.981], [-4.076, 11.329, -9.907], [-6.0, 6.808, -9.807], [-1.978, 8.486, -8.114], [-1.998, 2.83, -8.066], [-6.048, 8.576, -7.989], [-0.027, 4.433, -8.06], [-3.982, 4.378, -8.0], [-4.003, 10.032, -7.949], [-4.012, 5.692, -6.018], [-2.006, 6.986, -6.018], [-8.024, 5.692, -6.018], [-6.018, 6.986, -6.018], [0.0, 5.692, -6.018], [2.006, 6.986, -6.018], [-2.006, 8.538, -4.012], [2.006, 2.846, -4.012], [-2.006, 2.846, -4.012], [-4.012, 4.398, -4.012], [-4.012, 10.09, -4.012], [0.0, 4.398, -4.012], [-4.012, 5.692, -2.006], [-2.006, 6.986, -2.006], [-8.024, 5.692, -2.006], [-6.018, 6.986, -2.006], [0.0, 5.692, -2.006], [2.006, 6.986, -2.006], [-2.006, 8.538, 0.0], [2.006, 2.846, 0.0], [-2.006, 2.846, 0.0], [-4.012, 4.398, 0.0], [-4.012, 10.09, 0.0], [0.0, 4.398, 0.0], [-4.012, 5.692, 2.006], [-2.006, 6.986, 2.006], [-8.024, 5.692, 2.006], [-6.018, 6.986, 2.006], [0.0, 5.692, 2.006], [2.006, 6.986, 2.006], [-2.006, 8.538, 4.012], [2.006, 2.846, 4.012], [-2.006, 2.846, 4.012], [-4.012, 4.398, 4.012], [-4.012, 10.09, 4.012], [0.0, 4.398, 4.012], [-4.012, 5.692, 6.018], [-2.006, 6.986, 6.018], [-8.024, 5.692, 6.018], [-6.018, 6.986, 6.018], [0.0, 5.692, 6.018], [2.006, 6.986, 6.018], [-4.017, 4.386, 8.008], [-4.017, 10.079, 8.015], [0.0, 4.387, 8.018], [-2.008, 8.533, 8.012], [-6.026, 8.526, 8.042], [-2.009, 2.831, 8.05], [-4.041, 5.696, 9.986], [-4.023, 11.38, 9.997], [0.013, 5.659, 10.02], [-2.011, 6.94, 9.998], [-6.036, 6.99, 10.078], [2.007, 6.98, 10.094], [-4.029, 4.378, 11.942], [-4.037, 10.046, 11.973], [-1.994, 8.513, 11.97], [0.028, 4.369, 12.028], [-2.012, 2.839, 12.131], [-6.028, 8.438, 12.196], [-4.054, 11.315, 13.932], [-2.193, 6.835, 13.94], [-0.04, 5.695, 13.996], [-3.999, 5.177, 14.16], [-5.915, 6.935, 14.328], [1.327, 7.606, 14.433], [-3.828, 7.244, 15.505], [2.05, 5.698, 15.525], [-1.811, 8.3, 15.633], [-5.797, 4.924, 15.754], [-1.812, 5.336, 15.747], [-3.722, 3.478, 15.804], [-5.907, 8.566, 15.833], [-4.032, 9.807, 15.962], [0.27, 4.184, 15.965], [0.464, 0.939, 15.961], [-1.388, 2.57, 16.02], [-5.839, 6.884, 17.534], [-3.788, 5.628, 17.553], [-2.055, 4.073, 17.629], [2.871, 6.644, 17.67], [-1.79, 7.206, 17.646], [2.249, 4.436, 17.727], [-1.124, 9.469, 17.732], [0.811, 7.736, 17.762], [-4.05, 8.28, 17.762], [0.36, 2.725, 17.77], [-0.06, 5.403, 17.808], [-3.168, 10.696, 17.856], [-0.415, 7.151, 19.541], [-4.424, 9.974, 19.595], [-3.516, 6.92, 19.507], [0.558, 4.096, 19.58], [-3.755, 3.773, 19.576], [0.235, 0.916, 19.628], [-2.326, 8.91, 19.577], [1.685, 6.093, 19.571], [-5.456, 5.608, 19.555], [-1.443, 2.788, 19.546], [-1.855, 5.358, 19.531], [-5.838, 8.162, 19.552], [-1.811, 7.2, 21.362], [2.245, 4.418, 21.473], [-5.124, 3.822, 21.427], [-1.155, 1.038, 21.427], [-2.05, 4.05, 21.405], [-6.025, 6.86, 21.438], [-3.76, 5.643, 21.432], [0.317, 2.786, 21.427], [0.776, 7.787, 21.408], [-3.193, 10.597, 21.438], [-0.093, 5.388, 21.396], [-4.096, 8.231, 21.398], [-0.436, 7.13, 23.214], [-4.324, 10.017, 23.321], [-3.577, 6.948, 23.302], [0.481, 4.12, 23.271], [-3.859, 3.783, 23.404], [0.212, 0.929, 23.285], [-2.332, 8.864, 23.206], [1.637, 6.11, 23.229], [-5.566, 5.594, 23.361], [-1.477, 2.795, 23.249], [-1.88, 5.353, 23.263], [-5.821, 8.176, 23.305]]}, "structure_relaxed_in_r2scan": {"lattice_angstrom": [[4.012, 5.692, 0.0], [-8.024, 5.692, 0.0], [2.173, -3.168, 40.698]], "species": ["Ni", "Ni", "Ni", "Ni", "Ni", "Ni", "Si", "Si", "Si", "Si", "Ni", "Ni", "Ni", "Ni", "Si", "Ni", "Ni", "Ni", "Ni", "Si", "Si", "Ni", "Ni", "In", "P", "P", "Ni", "In", "P", "P", "P", "Al", "Al", "Al", "P", "In", "In", "In", "P", "P", "P", "Al", "P", "Al", "P", "Al", "P", "In", "In", "In", "P", "P", "P", "Al", "P", "Al", "P", "Al", "P", "In", "In", "In", "P", "P", "P", "Al", "P", "Al", "P", "Al", "P", "In", "In", "In", "P", "P", "P", "Al", "P", "Al", "P", "Al", "P", "P", "P", "P", "In", "In", "In", "Al", "Al", "Al", "P", "P", "P", "P", "P", "In", "P", "In", "In", "Al", "P", "Al", "Al", "P", "P", "Ni", "Ni", "Si", "Ni", "Ni", "Ni", "Ni", "Si", "Si", "Ni", "Ni", "Si", "Ni", "Si", "Si", "Ni", "Ni", "Si", "Ni", "Ni", "Ni", "Ni", "Ni", "Si", "Si", "Si", "Si", "Ni", "Ni", "Ni", "Ni", "Ni", "Ni", "Ni", "Ni", "Ni", "Ni", "Si", "Si", "Si", "Si", "Ni", "Ni", "Ni", "Ni", "Ni", "Ni", "Si", "Si", "Si", "Si", "Ni", "Ni", "Ni", "Ni", "Ni", "Ni", "Ni", "Ni"], "cartesian_positions_angstrom": [[-5.309, 5.125, -15.708], [-0.018, 7.566, -15.745], [1.814, 5.797, -15.612], [-3.905, 10.412, -15.666], [2.017, 3.208, -15.487], [-1.949, 5.983, -15.561], [-0.257, 4.397, -15.443], [-4.299, 7.236, -15.564], [0.318, 1.424, -15.509], [-3.301, 4.152, -15.516], [-2.295, 8.521, -15.533], [-1.649, 2.532, -15.323], [-6.05, 6.767, -14.124], [0.02, 6.128, -13.822], [1.868, 4.614, -13.668], [-3.834, 5.796, -13.765], [-4.065, 8.59, -13.723], [0.238, 2.886, -13.614], [-0.292, 8.804, -13.717], [-6.309, 4.567, -13.708], [-2.008, 7.183, -13.56], [3.703, 5.836, -13.517], [-1.893, 4.441, -13.416], [-2.095, 1.938, -12.619], [-0.054, 4.615, -12.174], [-3.873, 4.427, -12.033], [-2.04, 8.81, -11.957], [-5.872, 7.923, -11.944], [-3.99, 9.985, -11.868], [-2.015, 7.171, -10.283], [1.996, 6.99, -10.109], [-0.056, 5.778, -10.041], [-3.89, 5.69, -9.97], [-4.089, 11.318, -9.908], [-6.02, 6.8, -9.79], [-1.98, 8.483, -8.107], [-2.0, 2.827, -8.064], [-6.053, 8.575, -7.985], [-0.031, 4.429, -8.053], [-3.986, 4.371, -7.996], [-4.006, 10.026, -7.949], [-4.012, 5.692, -6.018], [-2.006, 6.986, -6.018], [-8.024, 5.692, -6.018], [-6.018, 6.986, -6.018], [0.0, 5.692, -6.018], [2.006, 6.986, -6.018], [-2.006, 8.538, -4.012], [2.006, 2.846, -4.012], [-2.006, 2.846, -4.012], [-4.012, 4.398, -4.012], [-4.012, 10.09, -4.012], [0.0, 4.398, -4.012], [-4.012, 5.692, -2.006], [-2.006, 6.986, -2.006], [-8.024, 5.692, -2.006], [-6.018, 6.986, -2.006], [0.0, 5.692, -2.006], [2.006, 6.986, -2.006], [-2.006, 8.538, 0.0], [2.006, 2.846, 0.0], [-2.006, 2.846, 0.0], [-4.012, 4.398, 0.0], [-4.012, 10.09, 0.0], [0.0, 4.398, 0.0], [-4.012, 5.692, 2.006], [-2.006, 6.986, 2.006], [-8.024, 5.692, 2.006], [-6.018, 6.986, 2.006], [0.0, 5.692, 2.006], [2.006, 6.986, 2.006], [-2.006, 8.538, 4.012], [2.006, 2.846, 4.012], [-2.006, 2.846, 4.012], [-4.012, 4.398, 4.012], [-4.012, 10.09, 4.012], [0.0, 4.398, 4.012], [-4.012, 5.692, 6.018], [-2.006, 6.986, 6.018], [-8.024, 5.692, 6.018], [-6.018, 6.986, 6.018], [0.0, 5.692, 6.018], [2.006, 6.986, 6.018], [-4.008, 4.381, 8.009], [-4.013, 10.075, 8.012], [0.003, 4.382, 8.018], [-2.002, 8.53, 8.017], [-6.022, 8.522, 8.04], [-2.005, 2.822, 8.056], [-4.032, 5.689, 9.991], [-4.011, 11.371, 10.0], [0.022, 5.649, 10.03], [-1.998, 6.934, 9.993], [-6.027, 6.986, 10.068], [2.013, 6.976, 10.099], [-4.024, 4.371, 11.951], [-4.012, 10.027, 11.969], [-1.98, 8.494, 11.968], [0.035, 4.362, 12.044], [-2.007, 2.834, 12.137], [-6.012, 8.439, 12.177], [-3.934, 11.287, 13.93], [-2.149, 6.826, 13.948], [-0.005, 5.682, 14.014], [-3.979, 5.206, 14.156], [-5.898, 6.953, 14.319], [1.344, 7.623, 14.453], [-3.811, 7.235, 15.517], [2.113, 5.705, 15.461], [-1.799, 8.293, 15.634], [-5.812, 4.924, 15.72], [-1.776, 5.354, 15.788], [-3.723, 3.497, 15.795], [-5.906, 8.553, 15.847], [-4.038, 9.804, 15.966], [0.338, 4.226, 16.003], [0.441, 0.962, 15.98], [-1.369, 2.636, 16.021], [-5.881, 6.875, 17.534], [-3.799, 5.674, 17.56], [-2.143, 4.065, 17.654], [2.856, 6.692, 17.67], [-1.802, 7.256, 17.663], [2.246, 4.488, 17.712], [-1.133, 9.518, 17.713], [0.78, 7.695, 17.719], [-4.103, 8.29, 17.767], [0.368, 2.739, 17.786], [-0.141, 5.358, 17.865], [-3.181, 10.68, 17.865], [-0.421, 7.11, 19.535], [-4.418, 9.914, 19.586], [-3.5, 6.96, 19.516], [0.607, 4.098, 19.585], [-3.786, 3.717, 19.565], [0.203, 0.877, 19.643], [-2.312, 8.931, 19.576], [1.67, 6.12, 19.57], [-5.438, 5.632, 19.561], [-1.418, 2.829, 19.556], [-1.919, 5.37, 19.554], [-5.858, 8.136, 19.562], [-1.793, 7.261, 21.388], [2.257, 4.478, 21.441], [-5.148, 3.887, 21.43], [-1.189, 1.118, 21.415], [-2.139, 4.049, 21.408], [-6.067, 6.852, 21.45], [-3.747, 5.674, 21.43], [0.351, 2.793, 21.433], [0.747, 7.764, 21.403], [-3.202, 10.581, 21.418], [-0.15, 5.344, 21.401], [-4.138, 8.218, 21.414], [-0.401, 7.072, 23.232], [-4.353, 9.983, 23.303], [-3.539, 6.953, 23.305], [0.518, 4.131, 23.272], [-3.867, 3.725, 23.369], [0.198, 0.875, 23.262], [-2.359, 8.907, 23.222], [1.669, 6.116, 23.223], [-5.517, 5.622, 23.351], [-1.45, 2.827, 23.225], [-1.898, 5.353, 23.266], [-5.848, 8.177, 23.313]]}}, {"contact_face": "(001)", "contact_strains_percent": [-0.3, -5.9], "area_angstrom2": 68.5, "formula": "Al18In22Ni70P41Si32", "electron_barrier_eV": 1.07, "hole_barrier_eV": 1.17, "interface_energy_J_per_m2": 1.3, "k_mesh": [4, 4, 1], "largest_force_eV_per_angstrom": 0.035, "relaxation_settled": true, "thickest_mixed_layer_angstrom": 0.0, "contact_atoms": 102, "contact_atoms_over_3.6_angstrom_from_the_semiconductors": 72, "structure_from_the_learned_potential": {"lattice_angstrom": [[4.012, 5.692, 0.0], [-8.024, 5.692, 0.0], [2.067, 1.245, 42.446]], "species": ["Si", "Si", "Si", "Si", "Ni", "Ni", "Ni", "Ni", "Ni", "Ni", "Ni", "Ni", "Si", "Si", "Si", "Si", "Ni", "Ni", "Ni", "Ni", "Ni", "Ni", "Ni", "P", "P", "P", "In", "In", "P", "P", "In", "Al", "P", "P", "Al", "Al", "P", "In", "In", "P", "In", "P", "P", "Al", "P", "Al", "P", "Al", "P", "In", "In", "In", "P", "P", "P", "Al", "P", "Al", "P", "Al", "P", "In", "In", "In", "P", "P", "P", "Al", "P", "Al", "P", "Al", "P", "In", "In", "In", "P", "P", "P", "Al", "P", "Al", "P", "Al", "P", "P", "P", "P", "In", "In", "In", "Al", "P", "Al", "P", "P", "Al", "P", "P", "In", "P", "In", "In", "In", "Ni", "Ni", "Ni", "Ni", "Ni", "Ni", "Ni", "Si", "Si", "Si", "Si", "Ni", "Ni", "Ni", "Ni", "Ni", "Ni", "Ni", "Ni", "Si", "Si", "Si", "Si", "Ni", "Ni", "Ni", "Ni", "Ni", "Ni", "Ni", "Ni", "Si", "Si", "Si", "Si", "Ni", "Ni", "Ni", "Ni", "Ni", "Ni", "Ni", "Ni", "Si", "Si", "Si", "Si", "Ni", "Ni", "Ni", "Ni", "Ni", "Ni", "Ni", "Ni", "Si", "Si", "Si", "Si", "Ni", "Ni", "Ni", "Ni", "Ni", "Ni", "Ni", "Ni", "Si", "Si", "Si", "Si", "Ni", "Ni", "Ni", "Ni", "Ni", "Ni", "Ni", "Ni"], "cartesian_positions_angstrom": [[-1.575, 9.714, -16.555], [0.472, 4.058, -16.555], [2.387, 6.89, -16.553], [-3.55, 6.901, -16.489], [-3.744, 11.264, -16.304], [0.289, 8.289, -16.183], [-5.648, 8.356, -16.166], [-1.593, 5.628, -16.136], [-4.077, 5.051, -15.322], [0.016, 2.224, -15.298], [2.115, 4.968, -15.294], [-2.065, 8.028, -15.143], [-2.091, 3.694, -15.073], [-6.133, 6.467, -15.009], [-3.958, 9.374, -14.941], [-0.265, 6.727, -14.563], [-0.037, 4.481, -14.206], [1.913, 7.24, -14.181], [-4.185, 7.145, -14.064], [3.936, 5.795, -13.76], [-3.964, 3.232, -13.7], [-2.186, 5.56, -13.612], [-5.962, 4.649, -13.599], [1.838, 5.253, -13.142], [-0.01, 2.418, -13.111], [-4.102, 5.278, -12.59], [-2.054, 7.965, -12.42], [-5.521, 8.347, -12.22], [-0.89, 4.523, -12.102], [-3.571, 10.252, -12.008], [-2.561, 2.555, -11.789], [-4.011, 5.775, -10.128], [-1.975, 7.021, -10.044], [-5.939, 7.138, -9.993], [-0.081, 5.563, -10.034], [-3.861, 11.464, -10.014], [1.976, 6.766, -9.893], [-2.058, 2.806, -8.018], [-1.991, 8.563, -8.026], [-4.002, 4.426, -8.108], [-5.981, 8.614, -7.973], [-3.965, 10.138, -8.024], [-0.052, 4.337, -8.007], [-4.012, 5.692, -6.018], [-2.006, 6.986, -6.018], [-8.024, 5.692, -6.018], [-6.018, 6.986, -6.018], [0.0, 5.692, -6.018], [2.006, 6.986, -6.018], [-2.006, 8.538, -4.012], [2.006, 2.846, -4.012], [-2.006, 2.846, -4.012], [-4.012, 4.398, -4.012], [-4.012, 10.09, -4.012], [0.0, 4.398, -4.012], [-4.012, 5.692, -2.006], [-2.006, 6.986, -2.006], [-8.024, 5.692, -2.006], [-6.018, 6.986, -2.006], [0.0, 5.692, -2.006], [2.006, 6.986, -2.006], [-2.006, 8.538, 0.0], [2.006, 2.846, 0.0], [-2.006, 2.846, 0.0], [-4.012, 4.398, 0.0], [-4.012, 10.09, 0.0], [0.0, 4.398, 0.0], [-4.012, 5.692, 2.006], [-2.006, 6.986, 2.006], [-8.024, 5.692, 2.006], [-6.018, 6.986, 2.006], [0.0, 5.692, 2.006], [2.006, 6.986, 2.006], [-2.006, 8.538, 4.012], [2.006, 2.846, 4.012], [-2.006, 2.846, 4.012], [-4.012, 4.398, 4.012], [-4.012, 10.09, 4.012], [0.0, 4.398, 4.012], [-4.012, 5.692, 6.018], [-2.006, 6.986, 6.018], [-8.024, 5.692, 6.018], [-6.018, 6.986, 6.018], [0.0, 5.692, 6.018], [2.006, 6.986, 6.018], [-3.99, 4.359, 7.944], [-4.061, 10.065, 8.027], [0.016, 4.423, 8.081], [-2.018, 8.582, 8.009], [-1.975, 2.866, 8.017], [-6.05, 8.503, 8.045], [-3.879, 5.648, 9.896], [-6.008, 6.771, 9.933], [-4.12, 11.342, 10.034], [-2.0, 7.049, 10.013], [2.009, 7.061, 10.04], [0.009, 5.759, 10.093], [-3.546, 4.539, 11.969], [-4.622, 10.222, 12.098], [-5.92, 8.024, 12.087], [0.101, 5.043, 12.446], [-2.154, 2.238, 12.446], [-2.329, 7.348, 12.579], [-6.028, 4.599, 12.797], [-1.773, 4.68, 13.45], [1.91, 5.435, 13.58], [0.184, 3.103, 13.63], [-3.956, 5.666, 13.872], [-0.142, 6.983, 14.073], [-4.008, 10.157, 14.355], [-6.154, 6.957, 14.364], [-0.306, 0.963, 14.551], [-3.95, 3.521, 14.968], [2.067, 3.46, 15.004], [-2.028, 6.233, 15.14], [-2.055, 2.232, 15.156], [-3.926, 7.724, 15.267], [-0.005, 4.866, 15.32], [-5.822, 4.785, 15.412], [2.404, 5.451, 16.144], [0.343, 2.479, 16.179], [-1.583, 8.159, 16.233], [-3.668, 5.383, 16.38], [0.496, 6.726, 16.492], [-3.47, 9.523, 16.565], [-5.514, 6.719, 16.581], [-1.5, 3.86, 16.617], [-5.524, 8.865, 17.342], [-1.494, 5.985, 17.426], [-7.515, 5.982, 17.35], [-3.507, 3.143, 17.37], [-3.504, 7.432, 17.825], [0.533, 4.569, 17.797], [-5.503, 4.541, 17.881], [-1.514, 1.719, 17.753], [0.504, 2.418, 18.587], [-3.484, 5.283, 18.695], [2.535, 5.292, 18.589], [-1.492, 8.106, 18.661], [-5.616, 6.783, 18.93], [-1.582, 3.912, 18.95], [-3.624, 9.63, 18.924], [0.413, 6.775, 18.907], [2.138, 3.412, 19.87], [-1.837, 6.242, 19.944], [0.157, 0.554, 19.896], [-3.868, 3.397, 19.918], [-3.97, 7.754, 20.19], [0.062, 4.9, 20.175], [-5.977, 4.894, 20.198], [-1.958, 2.037, 20.161], [0.037, 2.77, 20.99], [-3.974, 5.618, 21.033], [2.056, 5.607, 21.0], [-1.962, 8.451, 21.047], [-5.977, 7.044, 21.455], [-1.976, 4.191, 21.465], [-3.973, 9.874, 21.448], [0.052, 7.034, 21.447], [2.043, 3.484, 22.265], [-1.941, 6.321, 22.317], [0.046, 0.625, 22.274], [-3.968, 3.462, 22.308], [-3.853, 7.668, 22.573], [0.138, 4.832, 22.572], [-5.877, 4.823, 22.574], [-1.846, 1.971, 22.527], [0.415, 2.507, 23.52], [-3.594, 5.339, 23.545], [2.408, 5.348, 23.522], [-1.604, 8.203, 23.579], [-5.502, 6.708, 23.811], [-1.508, 3.846, 23.837], [-3.505, 9.539, 23.843], [0.518, 6.718, 23.836], [-5.508, 8.853, 24.675], [-1.463, 5.982, 24.681], [-7.528, 5.981, 24.65], [-3.525, 3.146, 24.708], [-3.503, 7.401, 25.116], [0.504, 4.586, 25.103], [-5.522, 4.582, 25.109], [-1.507, 1.721, 25.011]]}, "structure_relaxed_in_r2scan": {"lattice_angstrom": [[4.012, 5.692, 0.0], [-8.024, 5.692, 0.0], [2.083, 1.256, 42.45]], "species": ["Si", "Si", "Si", "Si", "Ni", "Ni", "Ni", "Ni", "Ni", "Ni", "Ni", "Ni", "Si", "Si", "Si", "Si", "Ni", "Ni", "Ni", "Ni", "Ni", "Ni", "Ni", "P", "P", "P", "In", "In", "P", "P", "In", "Al", "P", "P", "Al", "Al", "P", "In", "In", "P", "In", "P", "P", "Al", "P", "Al", "P", "Al", "P", "In", "In", "In", "P", "P", "P", "Al", "P", "Al", "P", "Al", "P", "In", "In", "In", "P", "P", "P", "Al", "P", "Al", "P", "Al", "P", "In", "In", "In", "P", "P", "P", "Al", "P", "Al", "P", "Al", "P", "P", "P", "P", "In", "In", "In", "Al", "P", "Al", "P", "P", "Al", "P", "P", "In", "P", "In", "In", "In", "Ni", "Ni", "Ni", "Ni", "Ni", "Ni", "Ni", "Si", "Si", "Si", "Si", "Ni", "Ni", "Ni", "Ni", "Ni", "Ni", "Ni", "Ni", "Si", "Si", "Si", "Si", "Ni", "Ni", "Ni", "Ni", "Ni", "Ni", "Ni", "Ni", "Si", "Si", "Si", "Si", "Ni", "Ni", "Ni", "Ni", "Ni", "Ni", "Ni", "Ni", "Si", "Si", "Si", "Si", "Ni", "Ni", "Ni", "Ni", "Ni", "Ni", "Ni", "Ni", "Si", "Si", "Si", "Si", "Ni", "Ni", "Ni", "Ni", "Ni", "Ni", "Ni", "Ni", "Si", "Si", "Si", "Si", "Ni", "Ni", "Ni", "Ni", "Ni", "Ni", "Ni", "Ni"], "cartesian_positions_angstrom": [[-1.509, 9.645, -16.625], [0.553, 3.976, -16.604], [2.442, 6.84, -16.614], [-3.495, 6.85, -16.558], [-3.731, 11.235, -16.322], [0.298, 8.268, -16.18], [-5.608, 8.329, -16.14], [-1.6, 5.619, -16.153], [-4.079, 5.047, -15.361], [-0.002, 2.21, -15.342], [2.087, 4.99, -15.322], [-2.095, 8.017, -15.163], [-2.112, 3.709, -15.063], [-6.16, 6.462, -15.005], [-3.962, 9.382, -14.924], [-0.28, 6.718, -14.581], [-0.071, 4.465, -14.243], [1.893, 7.23, -14.253], [-4.198, 7.107, -14.047], [3.922, 5.797, -13.806], [-3.97, 3.234, -13.701], [-2.186, 5.591, -13.63], [-5.92, 4.731, -13.547], [1.784, 5.281, -13.136], [0.033, 2.413, -13.145], [-4.056, 5.228, -12.544], [-2.063, 7.995, -12.421], [-5.522, 8.376, -12.224], [-0.901, 4.532, -12.106], [-3.578, 10.289, -12.028], [-2.506, 2.505, -11.842], [-4.009, 5.774, -10.095], [-1.996, 7.044, -10.044], [-5.952, 7.124, -10.009], [-0.11, 5.578, -10.028], [-3.886, 11.457, -10.002], [1.952, 6.767, -9.889], [-2.06, 2.806, -8.02], [-1.996, 8.565, -8.018], [-4.005, 4.424, -8.086], [-5.99, 8.597, -7.986], [-3.978, 10.13, -8.014], [-0.054, 4.34, -8.004], [-4.012, 5.692, -6.018], [-2.006, 6.986, -6.018], [-8.024, 5.692, -6.018], [-6.018, 6.986, -6.018], [0.0, 5.692, -6.018], [2.006, 6.986, -6.018], [-2.006, 8.538, -4.012], [2.006, 2.846, -4.012], [-2.006, 2.846, -4.012], [-4.012, 4.398, -4.012], [-4.012, 10.09, -4.012], [0.0, 4.398, -4.012], [-4.012, 5.692, -2.006], [-2.006, 6.986, -2.006], [-8.024, 5.692, -2.006], [-6.018, 6.986, -2.006], [0.0, 5.692, -2.006], [2.006, 6.986, -2.006], [-2.006, 8.538, 0.0], [2.006, 2.846, 0.0], [-2.006, 2.846, 0.0], [-4.012, 4.398, 0.0], [-4.012, 10.09, 0.0], [0.0, 4.398, 0.0], [-4.012, 5.692, 2.006], [-2.006, 6.986, 2.006], [-8.024, 5.692, 2.006], [-6.018, 6.986, 2.006], [0.0, 5.692, 2.006], [2.006, 6.986, 2.006], [-2.006, 8.538, 4.012], [2.006, 2.846, 4.012], [-2.006, 2.846, 4.012], [-4.012, 4.398, 4.012], [-4.012, 10.09, 4.012], [0.0, 4.398, 4.012], [-4.012, 5.692, 6.018], [-2.006, 6.986, 6.018], [-8.024, 5.692, 6.018], [-6.018, 6.986, 6.018], [0.0, 5.692, 6.018], [2.006, 6.986, 6.018], [-3.994, 4.348, 7.941], [-4.048, 10.064, 8.03], [0.029, 4.406, 8.058], [-2.018, 8.565, 8.025], [-1.971, 2.861, 8.014], [-6.035, 8.495, 8.05], [-3.883, 5.628, 9.9], [-5.998, 6.773, 9.951], [-4.109, 11.352, 10.034], [-1.976, 6.999, 10.0], [2.018, 7.067, 10.044], [0.047, 5.732, 10.062], [-3.545, 4.507, 11.978], [-4.626, 10.257, 12.132], [-5.911, 8.041, 12.11], [0.134, 4.979, 12.396], [-2.139, 2.225, 12.465], [-2.316, 7.328, 12.551], [-6.035, 4.618, 12.79], [-1.752, 4.72, 13.408], [1.902, 5.421, 13.616], [0.173, 3.094, 13.648], [-3.962, 5.66, 13.863], [-0.142, 6.954, 14.078], [-3.998, 10.143, 14.368], [-6.137, 6.954, 14.384], [-0.288, 0.945, 14.599], [-3.908, 3.547, 14.94], [2.06, 3.469, 15.0], [-2.044, 6.214, 15.106], [-2.061, 2.2, 15.186], [-3.928, 7.718, 15.292], [0.011, 4.87, 15.355], [-5.808, 4.785, 15.431], [2.413, 5.444, 16.154], [0.378, 2.467, 16.18], [-1.524, 8.126, 16.151], [-3.655, 5.383, 16.378], [0.563, 6.683, 16.557], [-3.373, 9.457, 16.598], [-5.479, 6.695, 16.614], [-1.423, 3.795, 16.658], [-5.462, 8.858, 17.302], [-1.456, 5.95, 17.361], [-7.481, 5.932, 17.297], [-3.466, 3.126, 17.315], [-3.474, 7.404, 17.91], [0.557, 4.542, 17.892], [-5.472, 4.535, 17.953], [-1.475, 1.702, 17.865], [0.576, 2.372, 18.516], [-3.423, 5.236, 18.636], [2.595, 5.245, 18.521], [-1.417, 8.063, 18.536], [-5.606, 6.777, 18.964], [-1.582, 3.916, 18.988], [-3.605, 9.619, 18.952], [0.424, 6.761, 18.944], [2.071, 3.461, 19.844], [-1.904, 6.31, 19.895], [0.076, 0.614, 19.863], [-3.936, 3.432, 19.878], [-4.099, 7.843, 20.252], [-0.07, 4.985, 20.248], [-6.109, 4.994, 20.256], [-2.08, 2.129, 20.236], [-0.046, 2.831, 20.926], [-4.062, 5.679, 20.935], [1.965, 5.672, 20.926], [-2.055, 8.527, 20.947], [-6.061, 7.102, 21.522], [-2.057, 4.25, 21.54], [-4.061, 9.943, 21.502], [-0.035, 7.096, 21.526], [1.929, 3.565, 22.19], [-2.074, 6.412, 22.22], [-0.072, 0.71, 22.207], [-4.097, 3.556, 22.216], [-3.917, 7.731, 22.593], [0.079, 4.874, 22.597], [-5.948, 4.864, 22.593], [-1.914, 2.02, 22.57], [0.429, 2.503, 23.475], [-3.587, 5.341, 23.482], [2.42, 5.333, 23.48], [-1.587, 8.186, 23.521], [-5.435, 6.662, 23.851], [-1.426, 3.794, 23.909], [-3.43, 9.492, 23.927], [0.585, 6.663, 23.907], [-5.476, 8.826, 24.582], [-1.444, 5.951, 24.577], [-7.488, 5.961, 24.55], [-3.48, 3.124, 24.583], [-3.454, 7.377, 25.15], [0.558, 4.573, 25.15], [-5.467, 4.552, 25.136], [-1.452, 1.665, 25.065]]}}], "notes_on_the_results": {"notes": ["the search could add or remove atoms at the chemical potentials given, as if from a reservoir, and the interface energy includes what that gained; had the two crystals been their only source, with pure elements left over or the alloy's proportions shifted, the same cells would give 1.64 J/m², or less if those elements reacted in turn"]}, "run_times": ["structure search with the learned potential PET-MAD, 2 runs (166 to 183 atoms): 1,135 to 1,291 s each on 16 vCPUs (Intel Xeon).", "r²SCAN relaxation in our DFT code, 2 runs (166 to 183 atoms): 271 to 289 s each on 16 vCPUs (AMD EPYC, Intel Xeon).", "r²SCAN single point in our DFT code (166 atoms): 3,073 s on 16 vCPUs (Intel Xeon).", "r²SCAN single point in our DFT code (183 atoms): 328 s on 16 vCPUs (AMD EPYC)."]}